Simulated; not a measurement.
{"formula": "C10H20CuN2O6", "space_group": "P2_1/c", "property": "band gap", "method": {"name": "HSE06, without phonons or spin–orbit coupling", "program": "dft", "known_error": "In our tests on nine magnetic oxides of copper, HSE06's gap was always wider than the measured one, by 1.4 eV on average."}, "notes": ["The least direct gap is taken within one spin.", "HSE06's band edges were sought on its k-mesh, at points where the ground state's bands lie at or near their edges, and where its own levels pointed to a narrower gap. So a place that symmetry doesn't fix is usually taken from those bands, and is only rough.", "Excitations within a partly filled d shell can absorb light far below this gap.", "Coordinates of k are in the reciprocal axes of the conventional cell.", "The remaining notes are on the crystal's structure and ground state.", "r²SCAN binds monovalent Cu in oxides too weakly against divalent Cu and the metal, by about 0.1 eV for each Cu atom in our test against measurement. So it makes Cu₂O unstable against CuO and Cu, though the real one is stable.", "r²SCAN+rVV10 can choose the wrong magnetic order, or give one to a crystal that really has none."], "caution": "The crystal's structure or ground state is in some doubt; see the notes after the results.", "structure": {"cell": {"a": 12.295, "b": 6.042, "c": 10.117, "beta": 113.13}, "sites": [["N", "4e", 0.0766, 0.2238, 0.596], ["H", "4e", 0.016, 0.1284, 0.615], ["H", "4e", 0.1116, 0.1363, 0.5356], ["H", "4e", 0.1849, 0.1539, 0.8142], ["H", "4e", 0.19, 0.7046, 0.4692], ["H", "4e", 0.2776, 0.6911, 0.7096], ["H", "4e", 0.3063, 0.1994, 0.6617], ["H", "4e", 0.3575, 0.1622, 0.3289], ["H", "4e", 0.4106, 0.7408, 0.5801], ["H", "4e", 0.427, 0.0501, 0.0742], ["H", "4e", 0.4828, 0.5909, 0.7416], ["Cu", "2a", 0, 0, 0], ["C", "4e", 0.1302, 0.0099, 0.2913], ["C", "4e", 0.1703, 0.214, 0.2353], ["C", "4e", 0.2876, 0.1641, 0.2209], ["C", "4e", 0.292, 0.5532, 0.6469], ["C", "4e", 0.4106, 0.5855, 0.6355], ["O", "4e", 0.0527, 0.6136, 0.7007], ["O", "4e", 0.1777, 0.5309, 0.9233], ["O", "4e", 0.1989, 0.5518, 0.5075]], "relaxed_in": "r²SCAN+rVV10", "starting_structure": "a measured one from the Crystallography Open Database"}, "values": {"band_gap_eV": 4.27, "gap_type": "between opposite spins", "valence_top_at": "Γ", "conduction_bottom_at": "zone-boundary point k = (0, 0.5, 0)", "least_direct_gap_eV": 4.42, "least_direct_gap_at": "near k = (0.5, 0.25, 0)", "sizes_of_the_largest_moments_within_atomic_spheres_μB": {"Cu": 0.74}}, "ground_state": {"method": "r²SCAN+rVV10", "program": "dft", "energy_above_hull_meV_per_atom": 124, "band_gap_eV": 1.79, "magnetic_order": "ferromagnetic", "kind_of_order_is_decided_in_this_method": false}, "notes_on_the_results": {"notes": ["The valence top is in the majority spin, and the conduction bottom in the other.", "The remaining notes are on the crystal's structure and ground state.", "Its volume ends 5% smaller than in the measured structure from which it began. The calculation leaves out thermal and zero-point expansion.", "The magnetic order is undecided, since the lowest states are too close to rank with confidence."]}, "run_times": {"this_property": ["HSE06 single point with band energies (78 atoms, 12 k-points, bands at 7 k-points, spin-polarised): 57 s on 32 vCPUs (AMD EPYC)."]}}